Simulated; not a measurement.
{"film": "amorphous Ga–Zn oxide (Ga:Zn = 1:1)", "defect": "one added H", "method": "Plane-wave PAW DFT in VASP 6.6.1, with the potentials In_d, Ga_d_GW, Zn, O and H, at 450 eV, in a periodic amorphous cell of about 72 metal atoms, made self-consistent at the one k-point (¼, ¼, ¼). Each run begins with a rough one in PBEsol, which in a charged cell gives a BRMIX warning, as it starts from neutral atoms. Every run is a single point at a structure that r²SCAN relaxed in our DFT code, in a cell that a learned potential had quenched. A defect's structure is a minimum from a search about one site. It needn't be the lowest there, nor its charge the stable one. The cell has one defect for about 100 O, and a uniform background cancels any charge. Its O are matched to the perfect film's by the least movement, which also names any vacant site, and a distance from the defect is from the nearest of that site and its H. r²SCAN and LAK are meta-GGAs, and HSE06 is a screened hybrid. A shift is a core electron's binding energy, as XPS sees it, less its element's mean in the perfect cell. An initial-state shift has no hole, and is that of the depth of r²SCAN's 1s level, for the metals too. A shift with the hole comes from the cost in total energy of taking an electron from one atom's O 1s, In 3d, Ga 2p or Zn 2p shell and out of the cell, while the valence electrons relax, without spin, and the atoms and the other core electrons are held. That cost less the 1s level's depth is set against its mean over eight O, or two atoms of that metal, drawn at random from the perfect cell, and the difference is added to the initial-state shift. A defect's cell is aligned with the perfect one on the levels of the half of the atoms that lie furthest from the defect. The atoms described are any hydroxyl's O, the nearest metal to any H on metal and, where electrons are trapped, the nearby metal or pair of metals whose spheres gain most s electrons in r²SCAN. Beside an H, those must also match the metals that hold the electrons in our DFT code. If that leaves no O or no metal, the most changed one is added, which is that within 4 Å whose 1s level the defect moves most, up or down. In, Ga and Zn count as bonded to O within 2.65, 2.35 and 2.5 Å, and to H within 2.45, 2.2 and 2.25, and H to O within 1.3.", "film's_making": "The film is modelled by 8 cubic, periodic and stoichiometric cells of 162 atoms, with no surface and no hydrogen of their own. A learned potential cooled each from a melt, at 10 K/ps from 1,900 to 700 K, at no pressure. r²SCAN relaxed the cells to zero pressure, though a cube keeps a shear stress of about 1 GPa, and aged them: it put a vacancy (neutral, and +2) or a proton at each O, or a hydride beside each metal atom, relaxed, undid that and relaxed again, and kept any form that was over 0.04 eV lower with no O–O or metal–metal bond. A wider search can still find lower ones. A sputtered or ALD film isn't made so, and its structure may differ.", "known_errors": "An initial-state shift can have the wrong sign beside a defect: in our first 450 or so defects, r²SCAN's hole added 0.4 to 1.0 eV at a hydroxyl, and took 0.3 to 1.0 eV from a metal with trapped electrons, 0.2 ± 0.1 from a hydride's metal and 0.1 ± 0.2 from an O beside a vacancy. Beside a charged defect that was alone, with no free carriers, the shifts would be roughly 0.2 eV higher for each positive charge and lower for each negative one, which can be 100% of them, and that isn't added. The few drawn atoms leave the zero of the shifts with a hole unsure by about 0.04 eV, or 8% of a shift of 0.5 eV. In five defects' cells, a cutoff of 600 eV or four k-points moved r²SCAN's shifts by at most 0.01 eV, or 2% of their mean size. Between gases, such shifts were within about 5% of those of PySCF with all electrons, though each metal had only two or three gases. No larger cell was tried, and no second code has repeated a film.", "lab_check": "Against hydroxyls' measured O 1s shifts in eight crystalline hydroxides and oxyhydroxides, r²SCAN's were 14% (0.16 eV) off on average, mostly too small, which passes our bar of 25%. LAK's and HSE06's were 12% off. In amorphous InGaZnO₄, ZnGa₂O₄ and ZnAl₂O₄, seven separations of O 1s from a metal's line, less the same in that metal's own oxide, were 92% (0.23 eV) off in r²SCAN, which misses that bar, though the sources themselves scatter by 0.1 to 0.3 eV. The shifts of metal–metal bonds in GaSe and InSe had the right sign and were 33% too small, but are too few for a test. No shift at a vacancy or a hydride was checked.", "series": "XPS shifts: added H atoms in amorphous Ga–Zn oxide (Ga:Zn = 1:1)", "cell": {"name": "cell 1, site 110", "atoms_with_no_defect": "Ga36 Zn36 O90", "side_Å": 12.61, "film's_density_g/cm³": 5.17}, "charge": "−1", "hydrogen_is": "a hydroxyl", "atoms_within_4_Å_of_the_defect_or_described_below,_by_their_numbers_in_this_cell,_xyz_in_Å": "H 162: 0.00 0.00 0.00; O 73: -0.92 -0.22 0.35; O 75: 1.27 -0.39 -0.73; Ga 12: -1.41 -1.34 -1.10; Ga 1: 2.32 0.42 0.53; Zn 57: 0.69 -2.22 0.74; Zn 51: 0.89 0.43 -2.41; Zn 63: -2.16 1.06 1.17; O 80: 1.92 -0.92 1.74; O 92: -0.97 -0.46 -2.69; O 110: -0.13 -2.79 -0.98; O 98: 1.81 1.98 1.45; O 126: -0.61 3.24 -0.11; O 114: -2.89 1.75 -0.59; Zn 64: 1.37 3.14 -0.15; O 140: 1.79 2.21 -1.94; O 97: -0.71 -2.89 2.05; Ga 14: -1.77 2.90 -1.53; O 74: -2.96 -0.34 2.24; Zn 37: 1.23 -0.59 3.51; O 144: -0.65 2.34 -2.96; O 138: -1.68 2.34 2.63; O 122: 3.86 0.50 -0.59; Zn 43: -1.86 -1.65 3.09; Ga 10: -3.29 -2.68 -0.52", "about_this_form": ["Its H is bonded as at charge +1, and metals nearby trap the two further electrons. Except in Ga-rich films with no In, such forms nearly always lie over their site's form at +1 in HSE06, even with the Fermi level at the conduction edge.", "The film doesn't go back once this defect is undone, so its changes include a lasting rearrangement."], "atoms": [{"line": "O 1s of atom 73", "is": "a hydroxyl's O", "neighbours_(and_how_many_O_each_metal_has)": "Ga at 1.90 Å (3 O), Zn at 1.96 Å (4 O); H at 1.008 Å", "from_the_defect_Å": 1.01, "in_the_perfect_film": "Ga at 1.78 Å (4 O), Ga at 1.78 Å (4 O)", "moved_from_there_Å": 1.97, "initial-state_shift_in_r²SCAN_eV": -0.03, "of_which_the_change_from_the_perfect_film_eV": 0.53, "shift_with_the_hole_eV": {"r²SCAN": 0.4, "LAK": 0.48, "HSE06": 0.38}}, {"line": "Ga 2p of atom 10", "is": "a metal with a share of the trapped electrons", "neighbours": "O at 1.85, 1.87 and 1.93 Å; nearest metal Ga at 2.38 Å", "from_the_defect_Å": 4.27, "in_the_perfect_film": "O at 1.78, 1.85, 1.85 and 1.85 Å; nearest metal Zn at 2.88 Å", "moved_from_there_Å": 0.12, "s_electrons_gained_in_r²SCAN": 0.1, "initial-state_shift_in_r²SCAN_eV": 0.05, "of_which_the_change_from_the_perfect_film_eV": 0.31, "shift_with_the_hole_eV": {"r²SCAN": -0.31, "LAK": -0.33, "HSE06": -0.35}}, {"line": "Ga 2p of atom 12", "is": "a metal with a share of the trapped electrons", "neighbours": "O at 1.87, 1.90 and 1.94 Å; nearest metal Ga at 2.38 Å", "from_the_defect_Å": 2.24, "in_the_perfect_film": "O at 1.78, 1.85, 1.85 and 1.89 Å; nearest metal Zn at 2.76 Å", "moved_from_there_Å": 0.67, "s_electrons_gained_in_r²SCAN": 0.09, "initial-state_shift_in_r²SCAN_eV": 0.14, "of_which_the_change_from_the_perfect_film_eV": 0.35, "shift_with_the_hole_eV": {"r²SCAN": -0.19, "LAK": -0.19, "HSE06": -0.23}}], "other_atoms_within_4_Å": {"columns": "the atom (and its neighbours), its distance from the defect in Å, its initial-state shift in r²SCAN, and the change in that from the perfect film, in eV", "rows": ["O 75 (GaZn2, was Ga2Zn) 1.51 -0.96 -0.79", "Ga 1 (4 O) 2.42 -0.03 -0.16", "Zn 57 (5 O, was 4 O) 2.44 0.00 -0.34", "Zn 51 (4 O, was 5 O) 2.61 0.15 -0.07", "Zn 63 (4 O) 2.67 -0.08 -0.38", "O 80 (GaZn3) 2.75 0.09 -0.37", "O 92 (Ga2Zn) 2.89 0.20 0.17", "O 110 (GaZn3) 2.96 0.04 -0.48", "O 98 (Ga2Zn2) 3.05 0.12 0.02", "O 126 (Ga2Zn) 3.30 0.09 0.01", "O 114 (Ga2Zn) 3.43 0.25 -0.14", "Zn 64 (5 O) 3.43 -0.38 -0.05", "O 140 (GaZn3) 3.44 -0.01 0.00", "O 97 (GaZn3) 3.61 0.00 -0.09", "Ga 14 (4 O) 3.73 0.54 -0.03", "O 74 (GaZn2) 3.73 -0.37 -0.15", "Zn 37 (4 O) 3.77 0.01 -0.10", "O 144 (Ga2Zn, was Ga2Zn2) 3.83 0.02 -0.09", "O 138 (Ga2Zn2) 3.90 0.38 0.00", "O 122 (GaZn3) 3.93 0.15 -0.12", "Zn 43 (4 O) 3.97 -0.42 -0.08"]}, "initial-state_shifts_in_r²SCAN_of_the_cell's_89_O_other_than_a_hydroxyl's": {"mean_change_from_the_perfect_film_of_the_13_within_4_Å_eV": -0.16, "greatest_eV": {"here": 0.84, "at_the_same_sites_in_the_perfect_film": 0.8}, "number_over_+0.8_eV": {"here": 2, "at_the_same_sites_in_the_perfect_film": 1}}, "rough_addition_to_the_shifts_beside_the_defect_if_it_were_alone,_with_no_background_or_free_carriers,_as_a_point_charge_in_the_film's_calculated_static_permittivity_eV": -0.25, "mean_seconds_for_one_hole_on_16_vCPUs,_with_the_last_two_starting_from_r²SCAN's_orbitals": {"the start in PBEsol": 209, "r²SCAN": 259, "LAK": 305, "HSE06": 2479}, "run_times": ["r²SCAN ground state, with core levels and field gradients, in VASP, 2 runs (162 to 163 atoms): 800 to 812 s each on 16 vCPUs (AMD EPYC).", "single points with a core hole in r²SCAN, then LAK, then HSE06, in VASP, 3 runs (163 atoms): 2,341 to 4,310 s each on 16 vCPUs (AMD EPYC).", "LAK ground state, with core levels and field gradients, in VASP (163 atoms): 630 s on 16 vCPUs (AMD EPYC).", "HSE06 ground state, with core levels and field gradients, in VASP (163 atoms): 2,873 s on 16 vCPUs (AMD EPYC)."]}